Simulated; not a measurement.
{"formula": "FeSO4", "space_group": "Pnma", "property": "relaxed structure and ground state", "method": {"name": "BEEF-vdW", "program": "VASP 6.6.1", "in_general": "The crystal is relaxed with density functional theory in VASP, a plane-wave PAW code, using BEEF-vdW, a nonlocal van der Waals functional that was trained on molecules, solids and surfaces, with spin. DFT starts from a learned potential's guess (PET-MAD or PET-OMat) where that lies near the starting structure, and from the starting structure too where the guess goes far. A few collinear magnetic orders are tried wherever a moment survives, and the relaxation keeps the starting symmetry unless such an order lowers it. All this is at 0 K, for perfectly ordered crystals, without zero-point energy, spin–orbit coupling or a Hubbard U. VASP gives the energies, forces and stresses, and our own optimiser moves the atoms and the cell, with the stress corrected for the finite cutoff."}, "structure": {"cell": {"a": 8.826, "b": 6.978, "c": 4.889}, "sites": [["Fe", "4a", 0, 0, 0], ["S", "4c", 0.1768, 0.25, 0.4685], ["O", "4c", 0.1198, 0.25, 0.7552], ["O", "4c", 0.3477, 0.25, 0.4628], ["O", "8d", 0.1251, 0.0734, 0.3286]], "relaxed_in": "BEEF-vdW", "starting_structure": "a measured one from the Crystallography Open Database", "before_relaxation": {"space_group": "Pnma", "cell": {"a": 8.704, "b": 6.801, "c": 4.787}, "sites": [["Fe", "4a", 0, 0, 0], ["S", "4c", 0.1782, 0.25, 0.4766], ["O", "4c", 0.1222, 0.25, 0.7681], ["O", "4c", 0.3496, 0.25, 0.4686], ["O", "8d", 0.1259, 0.0708, 0.3377]]}}, "values": {"volume_Å3_per_atom": 12.55, "density_g_per_cm3": 3.35, "formation_energy_eV_per_atom": -1.226, "band_gap_eV": 0.53, "least_direct_gap_eV": 0.53, "magnetic_order": "antiferromagnetic", "net_spin_moment_μB_per_formula_unit": 0.0, "largest_atomic_spin_moment_μB": 3.35}, "measured": ["Measured at an unlisted temperature: a = 8.704 Å, b = 6.801 Å and c = 4.787 Å (Weil, Acta Crystallographica E, 2007; COD 2216658). The relaxed volume is 6.3% larger. In the measured cell, the relaxed fractional coordinates put every atom within 0.07 Å of its measured place."], "notes_on_the_results": {"notes": ["Relaxed FeSO₄: space group Pnma, 24 atoms in the primitive cell, 12.55 Å³ per atom, 3.35 g/cm³", "Neighbours: Fe has 6 O (2 at 2.02, 2 at 2.21 and 2 at 2.36 Å) [FeO₆ octahedron, uneven bonds, angles 74 to 106°]. S has 4 O (2 at 1.48, 1 at 1.49 and 1 at 1.51 Å). O1 has 1 S at 1.49 Å and 2 Fe at 2.36 Å. O2 has 1 S at 1.51 Å and 2 Fe at 2.21 Å. O3 has 1 S at 1.48 Å and 1 Fe at 2.02 Å (S–O–Fe 138°). The shortest Fe–Fe distance is 3.49 Å.", "Formation energy: −1.226 eV per atom, from ferromagnetic bcc Fe (space group Im-3m), orthorhombic S₈ (space group Fddd) and O₂ molecules.", "Magnetism: antiferromagnetic, with no net moment. Spins are parallel out to 4.89 Å, and opposed in all of the Fe–Fe pairs at 5.04 Å and in none at 6.01 Å. The spins form alternating (100) layers, 4.4 Å apart. The moments within atomic spheres, whose radii are about 0.4 of each atom's shortest bond and so grow with it, are Fe ±3.35, O1 ±0.04, O2 ±0.04, O3 ±0.04 μB.", "No state is clearly lower than this one, of those found from 13 collinear starts. On the structure relaxed from parallel spins, rougher runs with fewer k-points give the states these energies in meV per Fe, by the share of Fe–Fe pairs that are opposed: none at 3.49 Å, all at 4.89 Å and half at 5.04 Å, −9.2; this order (none at 3.49 Å, none at 4.89 Å and all at 5.04 Å), −7.5; all at 3.49 Å, none at 4.89 Å and none at 5.04 Å, −5.5; half at 3.49 Å, none at 4.89 Å and all at 5.04 Å, −3.5; parallel, 0. With the full k-points, and relaxed only where that promised a gain, this state lies 7.3 meV per Fe below parallel spins. Relaxing this order promised next to no gain, so its structure is the one to which the parallel start relaxed. The list leaves out further states, from −3.0 up.", "Band gap (BEEF-vdW): 0.53 eV, direct, at the zone-boundary point k = (0, 0, 0.5). The valence bands are as high at the zone-boundary point k = (0.5, 0, 0), to within 0.01 eV. Here k is in the reciprocal axes of the conventional cell."]}, "run_times": {"this_calculation": ["VASP, BEEF-vdW single point, 20 runs: from 83 s (24 atoms, 36 k-points, light settings) to 66 min (48 atoms, 18 k-points, spin-polarised, light settings) on 32 vCPUs, summing to 3.9 h.", "The learned potential PET-OMat, finite-difference Hessian to precondition DFT's relaxation (24 atoms): 8 s on 4 vCPUs (Intel Xeon).", "VASP, BEEF-vdW relaxation (24 atoms, 36 k-points, spin-polarised, 4 steps): 13 min on 32 vCPUs (AMD EPYC).", "VASP, BEEF-vdW single point with band energies (24 atoms, 96 k-points, bands at 230 k-points, spin-polarised): 46 min on 32 vCPUs (AMD EPYC).", "Together these used 155 vCPU-hours."]}}